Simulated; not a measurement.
{"material": "amorphous Nb₀.₈Mg₀.₂O₁.₈₉N₀.₂₁ on 4H-SiC", "family": "amorphous insulators on GaN and silicon carbide", "design": {"channel": "4H-SiC", "host": "Nb", "guest": "Mg", "share": 0.2, "nitrogen": 0.1}, "what": "one periodic stack of amorphous Nb₀.₈Mg₀.₂O₁.₈₉N₀.₂₁ and 4H-SiC(0001), with two interfaces", "formula": "Mg6Nb24C120H24N8O66Si120", "method": "Quenched from the melt with the learned potential PET-MAD, and partly relaxed in r²SCAN with the channel's inner planes held. The barriers use this stack's line-up, HSE06 edges for the channel, and dielectric-dependent PBE0 edges for the vibrating glass. The channel is two mirrored halves, whose backs are capped with hydrogen and face each other across a gap.", "check_against_measurements": {"summary": "Barriers for holes were compared with 18 photoemission values from three groups, mostly of simple oxides on GaN. A change of insulator within one group's values was 0.63 eV off, against 1.03 eV for predicting no change, but among the metal oxides alone it was hardly better than predicting no change. Barriers for electrons failed the same check (1.6 eV off, no better than no change), and oxynitrides, the interface's own dipole and the other properties are unchecked.", "properties": {"barrier for holes": {"bar": "missed, with an error in a change of 0.63 eV, where 0.5 was allowed and predicting no change gives 1.03", "least_change_taken_as_resolved": "0.65 eV"}}, "failed": {"barrier for electrons": "an error in a change of 1.63 eV, against a bar of 0.50 and 1.60 for predicting no change"}}, "known_limit": "Against 12 measured cases on GaN and SiC, ten of this method's conduction edges were within about 0.8 eV, as often high as low. MgO's was about 3 eV too low, and that of an oxide of Al and Ti 1.5 eV too high. So a change in the barrier for electrons between insulators was no better than predicting none.", "caveats": ["By our own rule, a cell is partly crystallised if its cations' strongest Bragg peak is over half a perfect crystal's. Glassy ones have 0.15 to 0.4 of it, and some lie between.", "The hybrid's gaps of these glasses can miss those of real films by about 2 eV either way. Silica's is 9.9 eV against a measured 8.9 (Afanas'ev and Stesmans, 2000), and MgO's barriers on GaN are 2.3 eV for holes and 0.1 for electrons, against a measured 1.2 and 2.8 (Supardan and colleagues, 2019)."], "quench_ps": 13.8, "partly_crystallised": false, "strongest_bragg_peak_of_the_cations": 0.346, "barriers_ev": {"electrons": 0.209, "holes": 1.41}, "r2scan_gap_at_one_k_point_ev": 1.553, "largest_force_left_ev_angstrom": 0.109, "structure_from_learned_potential": {"lattice_angstrom": [[9.228, 5.328, 0.0], [-9.228, 5.328, 0.0], [0.0, 0.0, 49.813]], "sites_fractional": [["Si", 0.9997, 0.5035, 0.5487], ["Si", 0.1672, 0.8365, 0.5515], ["Si", 0.9996, 0.0006, 0.5493], ["Si", 0.1609, 0.3331, 0.5504], ["Si", 0.3347, 0.6714, 0.5504], ["Si", 0.3301, 0.1674, 0.551], ["Si", 0.5004, 0.4997, 0.5512], ["Si", 0.6644, 0.8357, 0.5502], ["Si", 0.5, 0.0022, 0.5499], ["Si", 0.6626, 0.3337, 0.5506], ["Si", 0.8335, 0.6724, 0.5512], ["Si", 0.8316, 0.1709, 0.5499], ["C", 0.1676, 0.6696, 0.5376], ["C", 0.334, 0.0035, 0.5379], ["C", 0.1653, 0.1686, 0.5378], ["C", 0.3321, 0.5006, 0.5392], ["C", 0.4997, 0.8361, 0.5372], ["C", 0.4969, 0.3335, 0.5377], ["C", 0.6649, 0.668, 0.5382], ["C", 0.8325, 0.0027, 0.5379], ["C", 0.6655, 0.169, 0.5373], ["C", 0.8307, 0.5032, 0.5385], ["C", 0.9993, 0.8344, 0.5375], ["C", 0.9983, 0.3352, 0.5368], ["Si", 0.1672, 0.6676, 0.4998], ["Si", 0.3335, 0.0009, 0.5], ["Si", 0.1667, 0.167, 0.4997], ["Si", 0.3331, 0.5, 0.5003], ["Si", 0.4999, 0.8338, 0.4995], ["Si", 0.4993, 0.333, 0.4999], ["Si", 0.6663, 0.6667, 0.5], ["Si", 0.833, 0.0004, 0.4997], ["Si", 0.6662, 0.167, 0.4996], ["Si", 0.8325, 0.5008, 0.5], ["Si", 0.9998, 0.8332, 0.4998], ["Si", 0.9997, 0.3334, 0.4993], ["C", 0.1667, 0.5, 0.4871], ["C", 0.3333, 0.8333, 0.4871], ["C", 0.1667, 1.0, 0.4871], ["C", 0.3333, 0.3333, 0.4871], ["C", 0.5, 0.6667, 0.4871], ["C", 0.5, 0.1667, 0.4871], ["C", 0.6667, 0.5, 0.4871], ["C", 0.8333, 0.8333, 0.4871], ["C", 0.6667, 1.0, 0.4871], ["C", 0.8333, 0.3333, 0.4871], ["C", 0.0, 0.6667, 0.4871], ["C", 0.0, 0.1667, 0.4871], ["Si", 0.1667, 0.5, 0.4491], ["Si", 0.3333, 0.8333, 0.4491], ["Si", 0.1667, 1.0, 0.4491], ["Si", 0.3333, 0.3333, 0.4491], ["Si", 0.5, 0.6667, 0.4491], ["Si", 0.5, 0.1667, 0.4491], ["Si", 0.6667, 0.5, 0.4491], ["Si", 0.8333, 0.8333, 0.4491], ["Si", 0.6667, 1.0, 0.4491], ["Si", 0.8333, 0.3333, 0.4491], ["Si", 0.0, 0.6667, 0.4491], ["Si", 0.0, 0.1667, 0.4491], ["C", 0.1667, 0.6667, 0.4364], ["C", 0.3333, 0.0, 0.4364], ["C", 0.1667, 0.1667, 0.4364], ["C", 0.3333, 0.5, 0.4364], ["C", 0.5, 0.8333, 0.4364], ["C", 0.5, 0.3333, 0.4364], ["C", 0.6667, 0.6667, 0.4364], ["C", 0.8333, 0.0, 0.4364], ["C", 0.6667, 0.1667, 0.4364], ["C", 0.8333, 0.5, 0.4364], ["C", 0.0, 0.8333, 0.4364], ["C", 0.0, 0.3333, 0.4364], ["Si", 0.1667, 0.6667, 0.3985], ["Si", 0.3333, 0.0, 0.3985], ["Si", 0.1667, 0.1667, 0.3985], ["Si", 0.3333, 0.5, 0.3985], ["Si", 0.5, 0.8333, 0.3985], ["Si", 0.5, 0.3333, 0.3985], ["Si", 0.6667, 0.6667, 0.3985], ["Si", 0.8333, 0.0, 0.3985], ["Si", 0.6667, 0.1667, 0.3985], ["Si", 0.8333, 0.5, 0.3985], ["Si", 0.0, 0.8333, 0.3985], ["Si", 0.0, 0.3333, 0.3985], ["C", 1.0, 0.5, 0.386], ["C", 0.1667, 0.8333, 0.386], ["C", 0.0, 0.0, 0.386], ["C", 0.1667, 0.3333, 0.386], ["C", 0.3333, 0.6667, 0.386], ["C", 0.3333, 0.1667, 0.386], ["C", 0.5, 0.5, 0.386], ["C", 0.6667, 0.8333, 0.386], ["C", 0.5, 1.0, 0.386], ["C", 0.6667, 0.3333, 0.386], ["C", 0.8333, 0.6667, 0.386], ["C", 0.8333, 0.1667, 0.386], ["Si", 1.0, 0.5, 0.348], ["Si", 0.1667, 0.8333, 0.348], ["Si", 0.0, 0.0, 0.348], ["Si", 0.1667, 0.3333, 0.348], ["Si", 0.3333, 0.6667, 0.348], ["Si", 0.3333, 0.1667, 0.348], ["Si", 0.5, 0.5, 0.348], ["Si", 0.6667, 0.8333, 0.348], ["Si", 0.5, 1.0, 0.348], ["Si", 0.6667, 0.3333, 0.348], ["Si", 0.8333, 0.6667, 0.348], ["Si", 0.8333, 0.1667, 0.348], ["C", 0.1667, 0.6667, 0.3353], ["C", 0.3333, 0.0, 0.3353], ["C", 0.1667, 0.1667, 0.3353], ["C", 0.3333, 0.5, 0.3353], ["C", 0.5, 0.8333, 0.3353], ["C", 0.5, 0.3333, 0.3353], ["C", 0.6667, 0.6667, 0.3353], ["C", 0.8333, 0.0, 0.3353], ["C", 0.6667, 0.1667, 0.3353], ["C", 0.8333, 0.5, 0.3353], ["C", 0.0, 0.8333, 0.3353], ["C", 0.0, 0.3333, 0.3353], ["H", 0.1667, 0.6667, 0.3138], ["H", 0.3333, 0.0, 0.3138], ["H", 0.1667, 0.1667, 0.3138], ["H", 0.3333, 0.5, 0.3138], ["H", 0.5, 0.8333, 0.3138], ["H", 0.5, 0.3333, 0.3138], ["H", 0.6667, 0.6667, 0.3138], ["H", 0.8333, 0.0, 0.3138], ["H", 0.6667, 0.1667, 0.3138], ["H", 0.8333, 0.5, 0.3138], ["H", 0.0, 0.8333, 0.3138], ["H", 0.0, 0.3333, 0.3138], ["Si", 0.9979, 0.499, 0.0012], ["Si", 0.1658, 0.835, 0.0003], ["Si", 0.0023, 0.0031, 0.9996], ["Si", 0.1655, 0.3381, 0.9987], ["Si", 0.3292, 0.6663, 0.9983], ["Si", 0.3368, 0.1695, 0.0008], ["Si", 0.5039, 0.5035, 0.9993], ["Si", 0.6685, 0.8306, 0.9996], ["Si", 0.5038, 0.0015, 0.9998], ["Si", 0.669, 0.3343, 0.0015], ["Si", 0.8324, 0.6642, 0.0], ["Si", 0.8352, 0.1669, 0.0007], ["C", 0.1656, 0.6677, 0.0124], ["C", 0.3355, 0.0007, 0.0124], ["C", 0.1685, 0.1709, 0.0119], ["C", 0.3335, 0.5021, 0.0112], ["C", 0.4996, 0.8318, 0.0112], ["C", 0.5015, 0.3351, 0.0125], ["C", 0.669, 0.6674, 0.0133], ["C", 0.8344, 0.9998, 0.0123], ["C", 0.6682, 0.1661, 0.0129], ["C", 0.8342, 0.501, 0.0136], ["C", 0.9991, 0.8344, 0.012], ["C", 0.9998, 0.3336, 0.013], ["Si", 0.1668, 0.667, 0.0504], ["Si", 0.3339, 0.0, 0.0505], ["Si", 0.167, 0.1678, 0.0503], ["Si", 0.3333, 0.5005, 0.0498], ["Si", 0.4996, 0.8325, 0.05], ["Si", 0.5001, 0.3339, 0.0506], ["Si", 0.6671, 0.6669, 0.0506], ["Si", 0.8336, 0.9996, 0.0504], ["Si", 0.6669, 0.1663, 0.0508], ["Si", 0.8335, 0.5005, 0.051], ["Si", 0.9995, 0.8335, 0.0503], ["Si", 0.0002, 0.3333, 0.0507], ["C", 0.1667, 0.5, 0.0631], ["C", 0.3333, 0.8333, 0.0631], ["C", 0.1667, 1.0, 0.0631], ["C", 0.3333, 0.3333, 0.0631], ["C", 0.5, 0.6667, 0.0631], ["C", 0.5, 0.1667, 0.0631], ["C", 0.6667, 0.5, 0.0631], ["C", 0.8333, 0.8333, 0.0631], ["C", 0.6667, 1.0, 0.0631], ["C", 0.8333, 0.3333, 0.0631], ["C", 0.0, 0.6667, 0.0631], ["C", 0.0, 0.1667, 0.0631], ["Si", 0.1667, 0.5, 0.1011], ["Si", 0.3333, 0.8333, 0.1011], ["Si", 0.1667, 1.0, 0.1011], ["Si", 0.3333, 0.3333, 0.1011], ["Si", 0.5, 0.6667, 0.1011], ["Si", 0.5, 0.1667, 0.1011], ["Si", 0.6667, 0.5, 0.1011], ["Si", 0.8333, 0.8333, 0.1011], ["Si", 0.6667, 1.0, 0.1011], ["Si", 0.8333, 0.3333, 0.1011], ["Si", 0.0, 0.6667, 0.1011], ["Si", 0.0, 0.1667, 0.1011], ["C", 0.1667, 0.6667, 0.1138], ["C", 0.3333, 0.0, 0.1138], ["C", 0.1667, 0.1667, 0.1138], ["C", 0.3333, 0.5, 0.1138], ["C", 0.5, 0.8333, 0.1138], ["C", 0.5, 0.3333, 0.1138], ["C", 0.6667, 0.6667, 0.1138], ["C", 0.8333, 0.0, 0.1138], ["C", 0.6667, 0.1667, 0.1138], ["C", 0.8333, 0.5, 0.1138], ["C", 0.0, 0.8333, 0.1138], ["C", 0.0, 0.3333, 0.1138], ["Si", 0.1667, 0.6667, 0.1516], ["Si", 0.3333, 0.0, 0.1516], ["Si", 0.1667, 0.1667, 0.1516], ["Si", 0.3333, 0.5, 0.1516], ["Si", 0.5, 0.8333, 0.1516], ["Si", 0.5, 0.3333, 0.1516], ["Si", 0.6667, 0.6667, 0.1516], ["Si", 0.8333, 0.0, 0.1516], ["Si", 0.6667, 0.1667, 0.1516], ["Si", 0.8333, 0.5, 0.1516], ["Si", 0.0, 0.8333, 0.1516], ["Si", 0.0, 0.3333, 0.1516], ["C", 1.0, 0.5, 0.1642], ["C", 0.1667, 0.8333, 0.1642], ["C", 0.0, 0.0, 0.1642], ["C", 0.1667, 0.3333, 0.1642], ["C", 0.3333, 0.6667, 0.1642], ["C", 0.3333, 0.1667, 0.1642], ["C", 0.5, 0.5, 0.1642], ["C", 0.6667, 0.8333, 0.1642], ["C", 0.5, 1.0, 0.1642], ["C", 0.6667, 0.3333, 0.1642], ["C", 0.8333, 0.6667, 0.1642], ["C", 0.8333, 0.1667, 0.1642], ["Si", 1.0, 0.5, 0.2022], ["Si", 0.1667, 0.8333, 0.2022], ["Si", 0.0, 0.0, 0.2022], ["Si", 0.1667, 0.3333, 0.2022], ["Si", 0.3333, 0.6667, 0.2022], ["Si", 0.3333, 0.1667, 0.2022], ["Si", 0.5, 0.5, 0.2022], ["Si", 0.6667, 0.8333, 0.2022], ["Si", 0.5, 1.0, 0.2022], ["Si", 0.6667, 0.3333, 0.2022], ["Si", 0.8333, 0.6667, 0.2022], ["Si", 0.8333, 0.1667, 0.2022], ["C", 0.1667, 0.6667, 0.2148], ["C", 0.3333, 0.0, 0.2148], ["C", 0.1667, 0.1667, 0.2148], ["C", 0.3333, 0.5, 0.2148], ["C", 0.5, 0.8333, 0.2148], ["C", 0.5, 0.3333, 0.2148], ["C", 0.6667, 0.6667, 0.2148], ["C", 0.8333, 0.0, 0.2148], ["C", 0.6667, 0.1667, 0.2148], ["C", 0.8333, 0.5, 0.2148], ["C", 0.0, 0.8333, 0.2148], ["C", 0.0, 0.3333, 0.2148], ["H", 0.1667, 0.6667, 0.2363], ["H", 0.3333, 0.0, 0.2363], ["H", 0.1667, 0.1667, 0.2363], ["H", 0.3333, 0.5, 0.2363], ["H", 0.5, 0.8333, 0.2363], ["H", 0.5, 0.3333, 0.2363], ["H", 0.6667, 0.6667, 0.2363], ["H", 0.8333, 0.0, 0.2363], ["H", 0.6667, 0.1667, 0.2363], ["H", 0.8333, 0.5, 0.2363], ["H", 0.0, 0.8333, 0.2363], ["H", 0.0, 0.3333, 0.2363], ["O", 0.871, 0.5047, 0.6912], ["O", 0.9701, 0.1025, 0.8729], ["Nb", 0.4231, 0.6313, 0.8917], ["Nb", 0.0956, 0.2976, 0.8725], ["Mg", 0.9668, 0.3693, 0.6975], ["O", 0.8329, 0.0713, 0.9216], ["O", 0.1732, 0.0264, 0.6301], ["Nb", 0.8585, 0.8648, 0.7169], ["O", 0.5104, 0.4869, 0.5842], ["O", 0.6837, 0.3369, 0.9691], ["O", 0.7257, 0.2656, 0.9221], ["O", 0.168, 0.85, 0.9672], ["O", 0.7024, 0.892, 0.727], ["O", 0.901, 0.9762, 0.6841], ["O", 0.6394, 0.4529, 0.6399], ["O", 0.1738, 0.8461, 0.583], ["Nb", 0.4714, 0.8076, 0.6125], ["N", 0.1427, 0.3463, 0.964], ["O", 0.7914, 0.805, 0.9171], ["O", 0.3547, 0.8573, 0.6275], ["Nb", 0.6806, 0.6754, 0.9421], ["O", 0.5048, 0.5933, 0.92], ["N", 0.4237, 0.4718, 0.6728], ["Nb", 0.8042, 0.8297, 0.6057], ["O", 0.1486, 0.5265, 0.6283], ["O", 0.5635, 0.3571, 0.7023], ["N", 0.0745, 0.3463, 0.9135], ["O", 0.4225, 0.6463, 0.6367], ["O", 0.0793, 0.5399, 0.7238], ["O", 0.8506, 0.6942, 0.7357], ["Nb", 0.0368, 0.3526, 0.8021], ["O", 0.4133, 0.6886, 0.6962], ["O", 0.1496, 0.4201, 0.6785], ["Nb", 0.0105, 0.688, 0.7215], ["O", 0.9149, 0.0145, 0.6268], ["Nb", 0.694, 0.4861, 0.6797], ["Nb", 0.0138, 0.3804, 0.6083], ["N", 0.0518, 0.3598, 0.8422], ["O", 0.9896, 0.4939, 0.9681], ["O", 0.085, 0.2295, 0.7814], ["O", 0.985, 0.2385, 0.7246], ["O", 0.1403, 0.12, 0.9217], ["O", 0.3049, 0.665, 0.9652], ["O", 0.3554, 0.6895, 0.5831], ["O", 0.5163, 0.0048, 0.9665], ["O", 0.0532, 0.8441, 0.6996], ["O", 0.9932, 0.5433, 0.9221], ["Nb", 0.1304, 0.1401, 0.612], ["O", 0.1351, 0.3182, 0.5834], ["O", 0.6222, 0.8988, 0.6766], ["O", 0.9886, 0.9918, 0.7411], ["Nb", 0.2055, 0.0176, 0.944], ["O", 0.8625, 0.3055, 0.7945], ["Mg", 0.2534, 0.9887, 0.7196], ["Nb", 0.6774, 0.0874, 0.9378], ["O", 0.2847, 0.6597, 0.9136], ["N", 0.6637, 0.8372, 0.5851], ["N", 0.6423, 0.3173, 0.585], ["O", 0.9979, 0.999, 0.5826], ["O", 0.5794, 0.7766, 0.8751], ["O", 0.5002, 0.1705, 0.6253], ["O", 0.7099, 0.5224, 0.9225], ["O", 0.5095, 0.002, 0.5834], ["O", 0.0019, 0.4966, 0.5814], ["Nb", 0.8026, 0.031, 0.6594], ["O", 0.0793, 0.2661, 0.6334], ["O", 0.5245, 0.5194, 0.9675], ["N", 0.7093, 0.6677, 0.6891], ["O", 0.6775, 0.822, 0.9667], ["O", 0.8258, 0.648, 0.9666], ["Nb", 0.5142, 0.3557, 0.6111], ["O", 0.3177, 0.1687, 0.5845], ["O", 0.6987, 0.7571, 0.6373], ["O", 0.3264, 0.3188, 0.6255], ["Mg", 0.3676, 0.8393, 0.9393], ["O", 0.4373, 0.9809, 0.7126], ["Nb", 0.6631, 0.1739, 0.6084], ["Nb", 0.2382, 0.5742, 0.7471], ["O", 0.6492, 0.001, 0.6271], ["O", 0.8394, 0.1612, 0.9673], ["Mg", 0.3049, 0.9848, 0.6081], ["Nb", 0.138, 0.509, 0.9384], ["Nb", 0.5123, 0.8618, 0.7154], ["O", 0.3379, 0.1598, 0.9674], ["O", 0.8394, 0.1978, 0.6735], ["Nb", 0.8091, 0.4545, 0.94], ["O", 0.834, 0.3154, 0.6266], ["O", 0.4147, 0.7569, 0.7471], ["O", 0.0199, 0.0185, 0.9664], ["O", 0.8286, 0.1875, 0.5828], ["Mg", 0.7847, 0.9333, 0.8894], ["Nb", 0.1129, 0.213, 0.743], ["Nb", 0.0237, 0.1854, 0.9394], ["O", 0.8338, 0.6944, 0.5843], ["Mg", 0.3872, 0.3683, 0.7105], ["O", 0.5515, 0.9362, 0.918], ["Nb", 0.2567, 0.442, 0.65], ["Nb", 0.5529, 0.6738, 0.6704], ["N", 0.2767, 0.4289, 0.7389], ["O", 0.2969, 0.9625, 0.9216], ["O", 0.3129, 0.4523, 0.874], ["O", 0.1621, 0.5313, 0.7826], ["O", 0.2504, 0.1719, 0.7236], ["O", 0.1634, 0.8031, 0.7428]]}, "structure_after_r2scan": {"lattice_angstrom": [[9.228, 5.328, 0.0], [-9.228, 5.328, 0.0], [0.0, 0.0, 49.813]], "sites_fractional": [["Si", 0.0004, 0.5019, 0.5487], ["Si", 0.1672, 0.8346, 0.5514], ["Si", 0.9996, 0.9989, 0.549], ["Si", 0.1608, 0.3308, 0.5502], ["Si", 0.3355, 0.6696, 0.5506], ["Si", 0.3303, 0.1659, 0.5507], ["Si", 0.5007, 0.4977, 0.551], ["Si", 0.6648, 0.834, 0.5499], ["Si", 0.5005, 0.0001, 0.5498], ["Si", 0.6629, 0.3316, 0.5505], ["Si", 0.8337, 0.6706, 0.5507], ["Si", 0.8318, 0.1691, 0.5497], ["C", 0.1682, 0.6681, 0.5378], ["C", 0.3343, 0.0018, 0.538], ["C", 0.1653, 0.1669, 0.5377], ["C", 0.3323, 0.4988, 0.5393], ["C", 0.4998, 0.8343, 0.5371], ["C", 0.4972, 0.3319, 0.5376], ["C", 0.6649, 0.6662, 0.538], ["C", 0.8329, 0.0014, 0.5378], ["C", 0.6656, 0.167, 0.5372], ["C", 0.8314, 0.5015, 0.5386], ["C", 0.9998, 0.8331, 0.5373], ["C", 0.9984, 0.3338, 0.5368], ["Si", 0.1674, 0.6673, 0.4999], ["Si", 0.3337, 0.0005, 0.5], ["Si", 0.1666, 0.1667, 0.4996], ["Si", 0.3331, 0.4996, 0.5003], ["Si", 0.4999, 0.8335, 0.4995], ["Si", 0.4993, 0.3327, 0.4998], ["Si", 0.6662, 0.6664, 0.4999], ["Si", 0.833, 0.0002, 0.4997], ["Si", 0.6662, 0.1667, 0.4996], ["Si", 0.8326, 0.5004, 0.5], ["Si", 1.0, 0.833, 0.4997], ["Si", 0.9997, 0.3331, 0.4993], ["C", 0.1667, 0.5, 0.4871], ["C", 0.3333, 0.8333, 0.4871], ["C", 0.1667, 1.0, 0.4871], ["C", 0.3333, 0.3333, 0.4871], ["C", 0.5, 0.6667, 0.4871], ["C", 0.5, 0.1667, 0.4871], ["C", 0.6667, 0.5, 0.4871], ["C", 0.8333, 0.8333, 0.4871], ["C", 0.6667, 1.0, 0.4871], ["C", 0.8333, 0.3333, 0.4871], ["C", 0.0, 0.6667, 0.4871], ["C", 0.0, 0.1667, 0.4871], ["Si", 0.1667, 0.5, 0.4491], ["Si", 0.3333, 0.8333, 0.4491], ["Si", 0.1667, 1.0, 0.4491], ["Si", 0.3333, 0.3333, 0.4491], ["Si", 0.5, 0.6667, 0.4491], ["Si", 0.5, 0.1667, 0.4491], ["Si", 0.6667, 0.5, 0.4491], ["Si", 0.8333, 0.8333, 0.4491], ["Si", 0.6667, 1.0, 0.4491], ["Si", 0.8333, 0.3333, 0.4491], ["Si", 0.0, 0.6667, 0.4491], ["Si", 0.0, 0.1667, 0.4491], ["C", 0.1667, 0.6667, 0.4364], ["C", 0.3333, 0.0, 0.4364], ["C", 0.1667, 0.1667, 0.4364], ["C", 0.3333, 0.5, 0.4364], ["C", 0.5, 0.8333, 0.4364], ["C", 0.5, 0.3333, 0.4364], ["C", 0.6667, 0.6667, 0.4364], ["C", 0.8333, 0.0, 0.4364], ["C", 0.6667, 0.1667, 0.4364], ["C", 0.8333, 0.5, 0.4364], ["C", 0.0, 0.8333, 0.4364], ["C", 0.0, 0.3333, 0.4364], ["Si", 0.1667, 0.6667, 0.3985], ["Si", 0.3333, 0.0, 0.3985], ["Si", 0.1667, 0.1667, 0.3985], ["Si", 0.3333, 0.5, 0.3985], ["Si", 0.5, 0.8333, 0.3985], ["Si", 0.5, 0.3333, 0.3985], ["Si", 0.6667, 0.6667, 0.3985], ["Si", 0.8333, 0.0, 0.3985], ["Si", 0.6667, 0.1667, 0.3985], ["Si", 0.8333, 0.5, 0.3985], ["Si", 0.0, 0.8333, 0.3985], ["Si", 0.0, 0.3333, 0.3985], ["C", 1.0, 0.5, 0.386], ["C", 0.1667, 0.8333, 0.386], ["C", 0.0, 0.0, 0.386], ["C", 0.1667, 0.3333, 0.386], ["C", 0.3333, 0.6667, 0.386], ["C", 0.3333, 0.1667, 0.386], ["C", 0.5, 0.5, 0.386], ["C", 0.6667, 0.8333, 0.386], ["C", 0.5, 1.0, 0.386], ["C", 0.6667, 0.3333, 0.386], ["C", 0.8333, 0.6667, 0.386], ["C", 0.8333, 0.1667, 0.386], ["Si", 1.0, 0.5, 0.348], ["Si", 0.1667, 0.8333, 0.348], ["Si", 0.0, 0.0, 0.348], ["Si", 0.1667, 0.3333, 0.348], ["Si", 0.3333, 0.6667, 0.348], ["Si", 0.3333, 0.1667, 0.348], ["Si", 0.5, 0.5, 0.348], ["Si", 0.6667, 0.8333, 0.348], ["Si", 0.5, 1.0, 0.348], ["Si", 0.6667, 0.3333, 0.348], ["Si", 0.8333, 0.6667, 0.348], ["Si", 0.8333, 0.1667, 0.348], ["C", 0.1667, 0.6667, 0.3353], ["C", 0.3333, 0.0, 0.3353], ["C", 0.1667, 0.1667, 0.3353], ["C", 0.3333, 0.5, 0.3353], ["C", 0.5, 0.8333, 0.3353], ["C", 0.5, 0.3333, 0.3353], ["C", 0.6667, 0.6667, 0.3353], ["C", 0.8333, 0.0, 0.3353], ["C", 0.6667, 0.1667, 0.3353], ["C", 0.8333, 0.5, 0.3353], ["C", 0.0, 0.8333, 0.3353], ["C", 0.0, 0.3333, 0.3353], ["H", 0.1667, 0.6667, 0.3138], ["H", 0.3333, 0.0, 0.3138], ["H", 0.1667, 0.1667, 0.3138], ["H", 0.3333, 0.5, 0.3138], ["H", 0.5, 0.8333, 0.3138], ["H", 0.5, 0.3333, 0.3138], ["H", 0.6667, 0.6667, 0.3138], ["H", 0.8333, 0.0, 0.3138], ["H", 0.6667, 0.1667, 0.3138], ["H", 0.8333, 0.5, 0.3138], ["H", 0.0, 0.8333, 0.3138], ["H", 0.0, 0.3333, 0.3138], ["Si", 0.9973, 0.4974, 0.0013], ["Si", 0.1656, 0.8339, 0.0002], ["Si", 0.0021, 0.0017, 0.9997], ["Si", 0.1649, 0.3366, 0.9988], ["Si", 0.3287, 0.6649, 0.9984], ["Si", 0.3367, 0.1683, 0.0007], ["Si", 0.5032, 0.5019, 0.9993], ["Si", 0.6677, 0.8292, 0.9996], ["Si", 0.5036, 0.0002, 0.9998], ["Si", 0.6689, 0.333, 0.0012], ["Si", 0.8324, 0.6631, 0.0001], ["Si", 0.8347, 0.1654, 0.0008], ["C", 0.165, 0.6666, 0.0123], ["C", 0.3354, 0.9997, 0.0124], ["C", 0.1686, 0.1696, 0.0119], ["C", 0.3334, 0.5009, 0.0113], ["C", 0.4992, 0.8306, 0.0113], ["C", 0.5015, 0.334, 0.0125], ["C", 0.6686, 0.6662, 0.0132], ["C", 0.8339, 0.9983, 0.0123], ["C", 0.6679, 0.1653, 0.0129], ["C", 0.8337, 0.4999, 0.0135], ["C", 0.999, 0.8332, 0.012], ["C", 0.9993, 0.3323, 0.0132], ["Si", 0.1665, 0.6668, 0.0504], ["Si", 0.3339, 0.9998, 0.0504], ["Si", 0.167, 0.1677, 0.0502], ["Si", 0.3332, 0.5002, 0.0498], ["Si", 0.4995, 0.8322, 0.0499], ["Si", 0.5001, 0.3336, 0.0505], ["Si", 0.6671, 0.6667, 0.0506], ["Si", 0.8334, 0.9993, 0.0504], ["Si", 0.6668, 0.1661, 0.0507], ["Si", 0.8334, 0.5002, 0.051], ["Si", 0.9993, 0.8331, 0.0503], ["Si", 0.9999, 0.3329, 0.0508], ["C", 0.1667, 0.5, 0.0631], ["C", 0.3333, 0.8333, 0.0631], ["C", 0.1667, 1.0, 0.0631], ["C", 0.3333, 0.3333, 0.0631], ["C", 0.5, 0.6667, 0.0631], ["C", 0.5, 0.1667, 0.0631], ["C", 0.6667, 0.5, 0.0631], ["C", 0.8333, 0.8333, 0.0631], ["C", 0.6667, 1.0, 0.0631], ["C", 0.8333, 0.3333, 0.0631], ["C", 0.0, 0.6667, 0.0631], ["C", 0.0, 0.1667, 0.0631], ["Si", 0.1667, 0.5, 0.1011], ["Si", 0.3333, 0.8333, 0.1011], ["Si", 0.1667, 1.0, 0.1011], ["Si", 0.3333, 0.3333, 0.1011], ["Si", 0.5, 0.6667, 0.1011], ["Si", 0.5, 0.1667, 0.1011], ["Si", 0.6667, 0.5, 0.1011], ["Si", 0.8333, 0.8333, 0.1011], ["Si", 0.6667, 1.0, 0.1011], ["Si", 0.8333, 0.3333, 0.1011], ["Si", 0.0, 0.6667, 0.1011], ["Si", 0.0, 0.1667, 0.1011], ["C", 0.1667, 0.6667, 0.1138], ["C", 0.3333, 0.0, 0.1138], ["C", 0.1667, 0.1667, 0.1138], ["C", 0.3333, 0.5, 0.1138], ["C", 0.5, 0.8333, 0.1138], ["C", 0.5, 0.3333, 0.1138], ["C", 0.6667, 0.6667, 0.1138], ["C", 0.8333, 0.0, 0.1138], ["C", 0.6667, 0.1667, 0.1138], ["C", 0.8333, 0.5, 0.1138], ["C", 0.0, 0.8333, 0.1138], ["C", 0.0, 0.3333, 0.1138], ["Si", 0.1667, 0.6667, 0.1516], ["Si", 0.3333, 0.0, 0.1516], ["Si", 0.1667, 0.1667, 0.1516], ["Si", 0.3333, 0.5, 0.1516], ["Si", 0.5, 0.8333, 0.1516], ["Si", 0.5, 0.3333, 0.1516], ["Si", 0.6667, 0.6667, 0.1516], ["Si", 0.8333, 0.0, 0.1516], ["Si", 0.6667, 0.1667, 0.1516], ["Si", 0.8333, 0.5, 0.1516], ["Si", 0.0, 0.8333, 0.1516], ["Si", 0.0, 0.3333, 0.1516], ["C", 1.0, 0.5, 0.1642], ["C", 0.1667, 0.8333, 0.1642], ["C", 0.0, 0.0, 0.1642], ["C", 0.1667, 0.3333, 0.1642], ["C", 0.3333, 0.6667, 0.1642], ["C", 0.3333, 0.1667, 0.1642], ["C", 0.5, 0.5, 0.1642], ["C", 0.6667, 0.8333, 0.1642], ["C", 0.5, 1.0, 0.1642], ["C", 0.6667, 0.3333, 0.1642], ["C", 0.8333, 0.6667, 0.1642], ["C", 0.8333, 0.1667, 0.1642], ["Si", 1.0, 0.5, 0.2022], ["Si", 0.1667, 0.8333, 0.2022], ["Si", 0.0, 0.0, 0.2022], ["Si", 0.1667, 0.3333, 0.2022], ["Si", 0.3333, 0.6667, 0.2022], ["Si", 0.3333, 0.1667, 0.2022], ["Si", 0.5, 0.5, 0.2022], ["Si", 0.6667, 0.8333, 0.2022], ["Si", 0.5, 1.0, 0.2022], ["Si", 0.6667, 0.3333, 0.2022], ["Si", 0.8333, 0.6667, 0.2022], ["Si", 0.8333, 0.1667, 0.2022], ["C", 0.1667, 0.6667, 0.2148], ["C", 0.3333, 0.0, 0.2148], ["C", 0.1667, 0.1667, 0.2148], ["C", 0.3333, 0.5, 0.2148], ["C", 0.5, 0.8333, 0.2148], ["C", 0.5, 0.3333, 0.2148], ["C", 0.6667, 0.6667, 0.2148], ["C", 0.8333, 0.0, 0.2148], ["C", 0.6667, 0.1667, 0.2148], ["C", 0.8333, 0.5, 0.2148], ["C", 0.0, 0.8333, 0.2148], ["C", 0.0, 0.3333, 0.2148], ["H", 0.1667, 0.6667, 0.2363], ["H", 0.3333, 0.0, 0.2363], ["H", 0.1667, 0.1667, 0.2363], ["H", 0.3333, 0.5, 0.2363], ["H", 0.5, 0.8333, 0.2363], ["H", 0.5, 0.3333, 0.2363], ["H", 0.6667, 0.6667, 0.2363], ["H", 0.8333, 0.0, 0.2363], ["H", 0.6667, 0.1667, 0.2363], ["H", 0.8333, 0.5, 0.2363], ["H", 0.0, 0.8333, 0.2363], ["H", 0.0, 0.3333, 0.2363], ["O", 0.8759, 0.4947, 0.6909], ["O", 0.9741, 0.0952, 0.874], ["Nb", 0.4219, 0.6233, 0.8916], ["Nb", 0.0948, 0.2904, 0.8731], ["Mg", 0.9675, 0.3546, 0.6976], ["O", 0.8307, 0.065, 0.9219], ["O", 0.1758, 0.022, 0.6296], ["Nb", 0.8614, 0.8494, 0.7165], ["O", 0.5116, 0.4839, 0.5841], ["O", 0.6838, 0.3353, 0.9688], ["O", 0.7337, 0.2657, 0.9218], ["O", 0.1688, 0.8486, 0.9671], ["O", 0.7066, 0.8757, 0.7272], ["O", 0.901, 0.9614, 0.6838], ["O", 0.6421, 0.4474, 0.6391], ["O", 0.1731, 0.8429, 0.583], ["Nb", 0.4759, 0.7998, 0.6129], ["N", 0.1429, 0.344, 0.964], ["O", 0.7883, 0.7993, 0.9174], ["O", 0.3587, 0.8511, 0.627], ["Nb", 0.6789, 0.6704, 0.9426], ["O", 0.5047, 0.5862, 0.9196], ["N", 0.4232, 0.4602, 0.6727], ["Nb", 0.8044, 0.8249, 0.6053], ["O", 0.149, 0.5188, 0.6283], ["O", 0.5665, 0.344, 0.7006], ["N", 0.0678, 0.341, 0.9138], ["O", 0.4193, 0.6384, 0.638], ["O", 0.0822, 0.5232, 0.7237], ["O", 0.854, 0.6793, 0.7349], ["Nb", 0.039, 0.3371, 0.8013], ["O", 0.4112, 0.6744, 0.6975], ["O", 0.1484, 0.4088, 0.6781], ["Nb", 0.0136, 0.6713, 0.7208], ["O", 0.9154, 0.0062, 0.6272], ["Nb", 0.6984, 0.4753, 0.6785], ["Nb", 0.013, 0.3748, 0.608], ["N", 0.0544, 0.3453, 0.8414], ["O", 0.9881, 0.4892, 0.9682], ["O", 0.0854, 0.2104, 0.7812], ["O", 0.9882, 0.2266, 0.7251], ["O", 0.1412, 0.1207, 0.922], ["O", 0.3042, 0.6624, 0.9652], ["O", 0.3591, 0.6856, 0.5833], ["O", 0.5165, 0.002, 0.9665], ["O", 0.0598, 0.8282, 0.6991], ["O", 0.9973, 0.5481, 0.9224], ["Nb", 0.1308, 0.1346, 0.6116], ["O", 0.1342, 0.3128, 0.5833], ["O", 0.6197, 0.8858, 0.6775], ["O", 0.9949, 0.977, 0.7403], ["Nb", 0.2062, 0.0169, 0.9442], ["O", 0.8661, 0.2942, 0.7935], ["Mg", 0.2536, 0.9713, 0.7203], ["Nb", 0.6772, 0.0845, 0.9378], ["O", 0.2861, 0.6537, 0.9138], ["N", 0.6665, 0.8372, 0.5849], ["N", 0.6431, 0.3134, 0.5849], ["O", 0.9967, 0.9959, 0.5824], ["O", 0.5779, 0.7697, 0.8754], ["O", 0.4981, 0.1641, 0.6249], ["O", 0.7102, 0.5192, 0.9226], ["O", 0.5113, 0.999, 0.5833], ["O", 0.0028, 0.4931, 0.5815], ["Nb", 0.8002, 0.0167, 0.6595], ["O", 0.0767, 0.2576, 0.6331], ["O", 0.522, 0.5158, 0.9674], ["N", 0.7121, 0.656, 0.6878], ["O", 0.6749, 0.8187, 0.9666], ["O", 0.826, 0.6474, 0.9667], ["Nb", 0.5149, 0.3505, 0.6104], ["O", 0.3185, 0.1664, 0.5843], ["O", 0.6922, 0.7549, 0.6365], ["O", 0.3247, 0.313, 0.6251], ["Mg", 0.3661, 0.8369, 0.9392], ["O", 0.4383, 0.9654, 0.7137], ["Nb", 0.6627, 0.168, 0.6083], ["Nb", 0.2439, 0.5609, 0.7466], ["O", 0.6508, 0.997, 0.6276], ["O", 0.839, 0.1587, 0.9674], ["Mg", 0.3083, 0.9798, 0.6077], ["Nb", 0.1376, 0.5059, 0.9386], ["Nb", 0.5155, 0.8488, 0.7163], ["O", 0.339, 0.1602, 0.9673], ["O", 0.8404, 0.1842, 0.6736], ["Nb", 0.8109, 0.4518, 0.9398], ["O", 0.8336, 0.3089, 0.6266], ["O", 0.4212, 0.742, 0.7481], ["O", 0.0198, 0.0169, 0.9665], ["O", 0.8282, 0.1837, 0.5828], ["Mg", 0.7842, 0.9272, 0.8897], ["Nb", 0.116, 0.198, 0.7429], ["Nb", 0.0224, 0.1819, 0.9401], ["O", 0.8324, 0.6905, 0.5839], ["Mg", 0.39, 0.3518, 0.71], ["O", 0.55, 0.9367, 0.9178], ["Nb", 0.2559, 0.4332, 0.6496], ["Nb", 0.5497, 0.6613, 0.6708], ["N", 0.2809, 0.4136, 0.7388], ["O", 0.2987, 0.9645, 0.9216], ["O", 0.3099, 0.4416, 0.8745], ["O", 0.165, 0.5144, 0.7818], ["O", 0.2533, 0.1568, 0.7235], ["O", 0.1656, 0.7829, 0.7427]]}, "definitions": "The barrier for holes is the channel's valence edge less the insulator's, and that for electrons is the insulator's conduction edge less the channel's. By our own rule, the glass's valence edge passes over one filled level for every 20 anions, which in oxides usually puts it 0.2 to 0.7 eV under the highest, and with nitrogen can put it further. Its conduction edge passes over up to as many empty levels that are spread over fewer than ten atoms.", "run_times": ["r²SCAN and HSE06 on the channel's crystal (8 atoms): 8 s on 16 vCPUs (Intel Xeon).", "melt, quench and vibrations of the glass with PET-MAD, 6 runs (105 atoms): 1,628 to 2,137 s each on 4 vCPUs (AMD EPYC).", "r²SCAN relaxation of the glass in the DFT code, 6 runs (105 atoms): 255 to 582 s each on 16 vCPUs (AMD EPYC, Intel Xeon).", "levels of the glass in the DFT code, once with HSE06 and twice with dielectric-dependent PBE0, 6 runs (105 atoms): 247 to 848 s each on 16 vCPUs (AMD EPYC, Intel Xeon).", "melt and quench of the insulator on the channel with PET-MAD, 10 runs (272 atoms): 800 to 2,025 s each on 16 vCPUs (AMD EPYC, Intel Xeon).", "r²SCAN relaxation of the stack in the DFT code, 10 runs (368 atoms): 185 to 612 s each on 16 vCPUs (AMD EPYC, Intel Xeon)."]}